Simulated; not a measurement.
{"material": "amorphous B₅₄Al₂₈Mg₁₃Si₅ oxynitride with 25% N", "nominal_atomic_percent": {"Al": 12.19, "B": 23.5, "Mg": 5.66, "N": 14.12, "O": 42.36, "Si": 2.18}, "how_its_cells_were_made": "The learned potential PET-MAD-S 1.6 cooled 6 melts of about 100 atoms (starting temperature 3000 to 4100 K) at 84 to 110 K/ps, with its pressure corrected to DFT's, to 45% of their starting temperature, and then to 300 K in a few ps. VASP, in r²SCAN+rVV10 without spin, then relaxed each glass's atoms and volume at 0 K. Springs kept the hot anions from pairing. So fast a quench leaves more disorder than a real glass has, and the composition may really crystallise or unmix.", "caution": "Some of these results are doubtful; see the notes after them.", "cell": "Number 4 of 6. One cell's values scatter about the glass's.", "atoms_in_the_cell": {"Al": 12, "B": 23, "Mg": 6, "N": 15, "O": 42, "Si": 3}, "structure": {"method": "A learned potential's quench, last relaxed in r²SCAN+rVV10 by our DFT code.", "cubic_cell_side_angstrom": 10.531, "positions_angstrom": {"Al": [[8.08, 3.99, 10.09], [6.23, 3.83, 1.29], [8.9, 6.7, 8.96], [3.65, 6.24, 7.5], [0.75, 9.01, 4.77], [2.2, 4.22, 9.24], [5.26, 2.05, 5.83], [3.5, 7.63, 2.83], [10.36, 5.28, 0.93], [8.75, 9.99, 2.85], [0.31, 10.44, 6.96], [2.55, 1.03, 5.88]], "B": [[7.7, 0.99, 5.03], [0.22, 7.79, 0.55], [9.73, 10.1, 0.56], [3.6, 10.05, 9.69], [8.16, 4.92, 2.95], [6.22, 5.96, 9.69], [2.39, 2.03, 3.2], [4.55, 2.76, 3.09], [6.24, 9.97, 6.29], [8.12, 1.43, 0.51], [3.4, 3.62, 7.11], [5.69, 4.62, 6.41], [9.35, 4.36, 7.64], [4.44, 7.8, 10.39], [5.0, 8.68, 8.1], [2.93, 9.13, 1.24], [1.36, 3.18, 1.11], [0.01, 8.98, 9.11], [3.56, 1.85, 8.48], [9.11, 8.09, 6.34], [0.85, 9.34, 2.35], [9.04, 0.42, 8.92], [4.39, 0.51, 3.75]], "Mg": [[5.28, 5.48, 3.79], [7.6, 1.92, 7.7], [9.87, 5.99, 4.37], [0.88, 3.21, 5.86], [1.1, 6.94, 8.11], [6.84, 7.18, 6.6]], "N": [[7.61, 2.72, 0.82], [8.82, 0.42, 1.28], [3.78, 2.2, 7.03], [3.8, 1.54, 2.91], [4.36, 4.66, 6.97], [4.36, 8.85, 9.38], [3.75, 7.97, 1.07], [1.59, 2.5, 2.17], [0.97, 4.04, 0.11], [10.37, 7.65, 9.68], [6.68, 0.8, 6.06], [2.24, 9.09, 2.55], [0.09, 9.1, 1.16], [9.83, 10.09, 9.68], [6.6, 3.48, 6.5]], "O": [[9.2, 0.62, 7.59], [2.06, 3.95, 7.4], [5.2, 7.58, 3.47], [0.86, 7.33, 4.38], [1.06, 1.48, 6.84], [6.38, 4.66, 10.19], [2.63, 5.95, 8.93], [0.86, 9.11, 8.08], [7.55, 8.67, 2.83], [2.84, 10.13, 0.29], [6.04, 5.69, 5.62], [6.92, 5.04, 2.42], [6.35, 8.9, 5.39], [1.79, 9.95, 5.74], [4.91, 7.49, 7.44], [8.65, 3.56, 8.5], [8.97, 5.47, 10.38], [5.2, 6.65, 10.22], [5.13, 3.07, 4.32], [8.62, 8.02, 7.63], [7.11, 6.39, 8.75], [9.41, 5.13, 2.46], [8.22, 10.52, 4.38], [3.32, 2.83, 9.39], [4.71, 3.73, 2.12], [8.7, 7.14, 5.48], [3.17, 6.19, 3.86], [9.9, 5.57, 7.88], [4.19, 0.55, 5.12], [2.01, 2.1, 4.53], [8.19, 2.24, 4.71], [2.32, 6.74, 6.42], [8.21, 4.77, 4.34], [0.97, 4.92, 4.91], [9.39, 3.82, 6.34], [0.64, 6.75, 1.29], [9.96, 9.12, 5.96], [10.53, 9.77, 3.38], [5.76, 9.7, 7.55], [8.04, 1.17, 9.57], [5.34, 10.18, 3.25], [3.62, 0.52, 8.75]], "Si": [[6.2, 8.84, 3.69], [1.92, 6.2, 4.92], [7.96, 3.63, 5.47]]}}, "density": {"method": "The volume that VASP's r²SCAN+rVV10 gave after the learned potential's quench.", "known_error": "It was 4% from the measured density (root mean square) in 45 oxide glasses and dense films.", "g_per_cm3": 2.4}, "thermal_conductivity": {"method": "Calculated by the harmonic theory of Allen and Feldman, in r²SCAN+rVV10 without spin, by our plane-wave PAW DFT code. That relaxed the cell's atoms again at its volume, to 0.003 eV/Å, and found its force constants by perturbation theory, at 500 eV and Γ. They were interpolated to 4×4×4 wavevectors, with the long-ranged forces of the Born charges. A mode's diffusivity sums its couplings to the others by the heat flux, and we gave that sum's delta function a Gaussian's standard deviation of 1.7 meV, which is four spacings of the lower half of the modes. The modes have Bose–Einstein statistics, and the structure is frozen at every temperature. Anharmonicity, the long free paths of sound waves, any electrons' heat and a film's interfaces are left out.", "known_error": "It usually reads low, and it failed its check on films. For about 55 bulk oxide glasses at room temperature, it gave a median 0.8 of the measured value, and 0.65 to 1.1 for eight in ten. About a quarter of those were measured as diffusivities, which we multiplied by our own heat capacities. For 19 oxide and nitride films the median was 0.8 too, but that range was 0.5 to 1.6, and it predicted the changes between one laboratory's films no better than assuming none. In–Zn and In–Ga–Zn oxides read 0.45 to 0.75, and no oxide of Hf or Zr could be checked. Other temperatures are nearly unchecked, and the cold values can be much lower still, as Si₃N₄'s was at 100 K.", "at_300_k_w_per_m_k": 0.933, "along_x_y_and_z_at_300_k_w_per_m_k": [0.837, 0.967, 0.996], "by_temperature_w_per_m_k": {"100 K": 0.415, "150 K": 0.609, "200 K": 0.752, "250 K": 0.856, "300 K": 0.933, "400 K": 1.04, "500 K": 1.11, "600 K": 1.15}}, "dielectric_response": {"method": "Perturbation theory in r²SCAN+rVV10 by our DFT code, on a shifted 2×2×2 mesh, with the ions' part from the harmonic modes at Γ. One soft mode can dominate that part in a cell.", "known_error": "These weren't themselves checked against measurements. In 356 oxide cells both constants were a median 2% above those of a method in VASP, whose static constant erred by about 25% against measured oxides. That one was 1.6 to 1.8 times too high for five of nine films with much La or Zr, and only 0.4 to 0.6 of the four highest measured constants, those of Nb₂O₅, SrTa₂O₆, LaLuO₃ and a bismuth borate.", "electronic_dielectric_constant": 2.71, "static_dielectric_constant": 5.69, "mean_born_charges_e": {"Al": 2.71, "B": 2.05, "Mg": 2.12, "N": -1.96, "O": -1.72, "Si": 3.18}}, "notes_on_the_results": {"caution": ["In this cell, as last relaxed in r²SCAN+rVV10 by our DFT code, boron has only two neighbours within 2 Å at 1 of 23 sites. The learned potential's fast quench often leaves such atoms, which a real glass needn't have. In r²SCAN+rVV10, cells with them typically have a harmonic mode at 1,800 to 2,100 cm⁻¹, which cells without them lack."]}, "run_times": ["r²SCAN+rVV10 relaxation, perturbation theory with a field and Allen–Feldman sums in our DFT code (101 atoms): 309 s on 16 vCPUs (AMD EPYC)."]}